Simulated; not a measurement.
{"formula": "Ni7Pt2Cu", "space_group": "P-1", "property": "relaxed structure and formation energy", "method": {"name": "r²SCAN", "program": "dft", "known_error": "On magnetic metals in our tests, it missed measured formation enthalpies by 0.08 eV per atom and volumes by 2% on average. Its competing phases and elements may have used any of our builds. Put on one zero, their energies agreed within 0.13 meV per atom in nine of ten, but about one magnetic run in fifty ended in another state."}, "notes": ["A learned potential took the relaxation's first steps, and DFT finished it. No distortion of lower symmetry was looked for, except any that an order of spins or orbitals brings, so the crystal may be unstable against one.", "The values with spin–orbit coupling rest on a further run, with no atom moved and the spins started along c. All the others leave it out.", "The hull is built from a list of measured and predicted phases of these elements, in the same method. Most of those were relaxed by a learned potential and then loosely by DFT, which in a few left the potential's cell as it was.", "In our tests the cohesive energies of 22 transition metals missed by 0.4 eV per atom on average, and a compound carries its elements' errors in proportion.", "The states at the Fermi level are averaged over about 0.1 eV.", "A label such as Ni1 counts that element's sites, in the structure's order.", "The formation energy is relative to ferromagnetic fcc Ni, fcc Pt and fcc Cu.", "Our list of phases has no other structure of this formula, so none was compared.", "r²SCAN can give a metal moments that are too large, or that the real one lacks, and can choose the wrong order."], "values": {"formation_energy_eV_per_atom": -0.042, "energy_above_hull_meV_per_atom": 38, "cohesive_energy_eV_per_atom": 4.82, "band_gap_eV": 0.0, "states_at_fermi_level_per_eV_per_atom": 0.83, "unenhanced_sommerfeld_coefficient_mJ_per_K2_per_mol_of_atoms": 1.96, "density_g_per_cm3": 12.19, "volume_Å3_per_atom": 11.78, "magnetic_order": "ferromagnetic", "kind_of_order_is_decided_in_this_method": true, "net_moment_μB_per_formula_unit": 5.83, "formation_energy_with_spin_orbit_eV_per_atom": -0.041, "band_gap_with_spin_orbit_eV": 0.0, "states_at_fermi_level_with_spin_orbit_per_eV_per_atom": 0.9, "dimensions_of_bonding": 3, "is_polar": false, "nearest_neighbours_Å": {"Ni–Ni": 2.49, "Ni–Pt": 2.51, "Ni–Cu": 2.53}, "neighbours": {"Ni1": "10 Ni at 2.50 to 2.57 Å and 2 Pt at 2.53 Å [cuboctahedron]", "Ni2": "7 Ni at 2.49 to 2.63 Å, 2 Cu at 2.53 and 2.54 Å and 3 Pt (1 at 2.56, 1 at 2.59 and 1 at 2.60 Å) [cuboctahedron]", "Ni3": "3 Pt (1 at 2.51 and 2 at 2.54 Å), 8 Ni at 2.51 to 2.55 Å and 1 Cu at 2.60 Å [cuboctahedron]", "Ni4": "9 Ni at 2.50 to 2.63 Å, 2 Pt at 2.54 and 2.57 Å and 1 Cu at 2.57 Å [cuboctahedron]", "Pt": "9 Ni at 2.51 to 2.60 Å, 2 Cu at 2.56 and 2.58 Å and 1 Pt at 2.67 Å [cuboctahedron]", "Cu": "8 Ni at 2.53 to 2.60 Å and 4 Pt (2 at 2.56 and 2 at 2.58 Å) [cuboctahedron]"}, "lowest_mixture_of_other_formulas": [{"formula": "Ni3Pt", "space_group": "Pm-3m", "share_of_atoms": 0.667, "formation_energy_eV_per_atom": -0.09, "structure_is_from": "the Materials Project"}, {"formula": "Ni", "share_of_atoms": 0.2}, {"formula": "PtCu3", "space_group": "Pm-3m", "share_of_atoms": 0.133, "formation_energy_eV_per_atom": -0.158, "structure_is_from": "the Materials Project"}], "energy_above_that_mixture_meV_per_atom": 38}, "structure": {"cell": {"a": 4.397, "b": 4.414, "c": 6.782, "alpha": 108.59, "beta": 102.27, "gamma": 99.85}, "sites": [["Ni", "1a", 0, 0, 0], ["Ni", "2i", 0.2083, 0.4017, 0.3975], ["Ni", "2i", 0.2962, 0.5944, 0.0971], ["Ni", "2i", 0.4102, 0.8038, 0.8059], ["Pt", "2i", 0.1058, 0.2073, 0.7073], ["Cu", "1f", 0.5, 0, 0.5]], "relaxed_in": "r²SCAN", "before_relaxation": {"source": "a calculated one from the Alexandria database", "space_group": "P-1", "cell": {"a": 4.444, "b": 4.451, "c": 6.831, "alpha": 108.51, "beta": 102.37, "gamma": 99.98}, "sites": [["Ni", "1a", 0, 0, 0], ["Ni", "2i", 0.2048, 0.401, 0.3966], ["Ni", "2i", 0.2968, 0.5967, 0.0976], ["Ni", "2i", 0.4092, 0.8039, 0.8056], ["Pt", "2i", 0.1062, 0.2076, 0.7072], ["Cu", "1f", 0.5, 0, 0.5]]}}, "run_times": {"relaxation_and_ground_state": ["The learned potential PET-OMat, first guess at the structure, which DFT may not use (10 atoms): 9 s on 4 vCPUs (Intel Xeon).", "r²SCAN single point (10 atoms, 84 k-points, spin-polarised): 28 s on 4 vCPUs (AMD EPYC).", "r²SCAN single point, 35 runs: from 11 s (10 atoms, 300 k-points, light settings) to 1.7 min (20 atoms, 400 k-points, spin-polarised) on 16 vCPUs (AMD EPYC), summing to 23 min.", "r²SCAN relaxation, 4 runs (spin-polarised, 5 steps): from 61 s (10 atoms, 400 k-points) to 1.8 min (20 atoms, 196 k-points) on 16 vCPUs (AMD EPYC), summing to 5.4 min.", "r²SCAN single point, 9 runs (20 atoms, 150 k-points, spin-polarised, light settings): 86 s to 26 min each on 16 vCPUs (AMD EPYC), summing to 2.2 h.", "r²SCAN single point with band energies, 3 runs (10 atoms, 847 k-points, spin-polarised): from 66 s to 79 s (both of those: bands at 315 k-points) on 16 vCPUs (AMD EPYC), summing to 3.7 min.", "r²SCAN single point with density of states (10 atoms, 196 k-points, 1,568-point k-mesh for the density of states, spin-polarised): 34 s on 16 vCPUs (AMD EPYC).", "r²SCAN+SOC single point with density of states (10 atoms, 196 k-points, 1,568-point k-mesh for the density of states): 2.9 min on 16 vCPUs (AMD EPYC).", "Together these used 44 vCPU-hours."]}}